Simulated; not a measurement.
{"formula": "Cs2SeCl6", "space_group": "Fm-3m", "property": "orbital make-up of the electronic states", "method": {"name": "r²SCAN+rVV10, with Löwdin's projections of the states", "program": "our DFT code", "known_error": "In our tests on 61 crystals, our DFT code and VASP agreed within 0.05 eV on a centre and 1 point on a share nine times in ten, but another choice of orbitals often changes a share by 10 to 60% of itself, and typically moves a centre by 0.1 eV, or by 0.3 for an early metal's d and 0.7 for a metal's p."}, "notes": ["Our DFT code projects the states on free atoms' orbitals, made orthogonal by Löwdin's method, and our own script averages over energy, so counts and shares are approximate.", "A shell's centre is the mean energy of the middle 80% of its filled states, over all its element's atoms, and its marks are the means around their 10% and 90% points. Its count includes its share of the bonds, so a formally empty shell has one too.", "Energies are from the valence-band top, and states are counted down to −17 eV. A shell may have gaps between its marks, so its centre is a mean and needn't be a level. Weight in a distant band can pull a mark far out, and the centre too.", "The shares of the highest filled and the lowest empty state are means over any states that are degenerate with them. Those within 0.3 eV can differ, since a flatter band nearby can outweigh that state.", "The rest of the states lies in shells that aren't named, such as most elements' outer s, or in no orbital, as between the atoms. Most metals' empty p shells aren't projected on, so their neighbours' counts and shares take in part of that weight.", "The empty d shell of Cs isn't projected on, so the other atoms' shares take in part of that weight.", "These states are calculated without spin–orbit coupling, which would split Cs 5p and Se 4p.", "The remaining notes are on the crystal's structure and ground state.", "The gap of a halide in r²SCAN+rVV10 is typically 25 to 35% too narrow, by our tests."], "values": {"filled_shells": {"Cs 5p": {"electrons_per_atom": 6.0, "centre_eV": -5.97, "lower_mark_eV": -6.1, "upper_mark_eV": -5.4}, "Se 4p": {"electrons_per_atom": 3.0, "centre_eV": null, "lower_mark_eV": null, "upper_mark_eV": -4.6}, "Cl 3p": {"electrons_per_atom": 5.4, "centre_eV": -1.47, "lower_mark_eV": -3.9, "upper_mark_eV": -0.5}}, "shares_within_0.3_eV_of_the_valence_band_top_percent": {"Cl 3p": 86, "the rest": 14}, "shares_within_0.3_eV_of_the_conduction_band_bottom_percent": {"Se 4p": 48, "Cl 3p": 43, "the rest": 9}, "shares_of_the_highest_filled_state_percent": {"Cl 3p": 86, "the rest": 14}, "shares_of_the_lowest_empty_state_percent": {"Se 4p": 49, "Cl 3p": 41, "the rest": 10}}, "structure": {"cell": {"a": 10.204}, "sites": [["Cs", "8c", 0.25, 0.25, 0.25], ["Se", "4a", 0, 0, 0], ["Cl", "24e", 0.2373, 0, 0]], "relaxed_in": "r²SCAN+rVV10", "starting_structure": "a measured one from the Crystallography Open Database"}, "ground_state": {"method": "r²SCAN+rVV10", "program": "our DFT code", "energy_above_hull_meV_per_atom": 0, "magnetic_order": "none"}, "notes_on_the_results": {"notes": ["Part of Se 4p lies far down, among the s bands, which pull its lower mark down to −13.9 eV, and can pull its centre too, which comes out at −5.63 eV, so neither is given as a value.", "The highest energy at which Cs 5p holds most of the states is −5.83 eV, and the next band begins 0.75 eV above that."]}, "run_times": {"this_property": ["Our DFT code, r²SCAN+rVV10 single point with density of states (9 atoms, 5×5×5 k-mesh, 10×10×10 k-mesh for the density of states): 12 s on 16 vCPUs (Intel Xeon)."]}}